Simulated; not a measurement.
{"formula": "SnO", "space_group": "P4/nmm", "property": "a dopant's or impurity's charge states, levels and formation energy", "of": {"defect": "F on O's site"}, "series": ["Guests on O's site in SnO (P4/nmm)", "F on O's site in different crystals"], "results": {"r²SCAN+rVV10": {"method": {"name": "r²SCAN+rVV10 supercell at one k-point, searched from several starting structures in PBEsol, corrected for its size, and set against HSE06's band edges, with the energies of the states that are stable or nearly so from a larger supercell of 100 atoms at four k-points", "program": "VASP 6.6.1 for the supercells and the alignment of the band edges, and our DFT code for the host's permittivities, gap in HSE06 and competing phases, with our own scripts for the search, the relaxations and the size correction", "known_error": "As it's run here, 16 levels of single donors were 0.12 eV from measured ones on average, or 39% of their mean depth. It gave no value for 4 more, which may be the harder ones. For impurities of all sorts it missed our pass mark in Ge, since it lacked over a fifth of the levels and it often mistook the change from one guest to another: 29 levels were 24% of the gap off on average, and mostly too high. The tests of the method as it's run here weren't blind: the calculation, and our rules for which values count, were refined after results on those cases had been seen, though nothing was fitted to them. With earlier builds and no larger supercell, a blind test missed our pass mark on 20 donors, whose depths were 0.15 eV from measured ones on average (75% of the mean depth). Formation energies were checked only for 8 interstitial 3d metals in Si, and were 0.43 eV (16%) from measured ones on average, and mostly too low.", "formation_energies": "They are VASP's, all lowered by 0.06 eV, which is our DFT code's difference from it on single points at a charge of +1, each with its own elements. That is because VASP's PAW files here are lighter."}, "values": {"host_band_gap_in_HSE06_eV": 0.27, "stable_charges": [1, 0], "transition_levels": [{"charges": "+1/0", "rests_on": "a hydrogen-like model with r²SCAN's band mass", "above_valence_band_eV": 0.26, "below_conduction_band_eV": 0.01, "kind": "shallow donor"}], "formation_energy_with_fermi_level_at_valence_band_top_eV": {"+1": 0.28, "0": 0.54}, "formation_energy_with_fermi_level_in_mid_gap_eV": 0.42, "growth_for_these_energies": {"favours_the_defect": "most", "chemical_potentials_from_elements_at_0_K_eV": {"F": -3.67, "O": -2.93}, "in_equilibrium_with": ["the phases into which the crystal would decompose, in its place", "solid SnO₂ from the Materials Project", "solid SnF₂ from the Materials Project"]}}, "bader_charges": {"method": "Bader's partition of r²SCAN+rVV10's density in our DFT code, on VASP's structures and spins, in units of e. They are usually much smaller than formal charges.", "by_the_cell's_charge": {"+1": {"guest": -0.83, "atom_that_it_replaces": -1.33, "nearest_neighbours": [{"element": "Sn", "count": 4, "mean_charge": 1.35, "in_the_perfect_crystal": 1.33}, {"element": "O", "count": 4, "mean_charge": -1.32, "in_the_perfect_crystal": -1.33}]}}}, "second_code": {"method": "Our DFT code repeated the stable states in r²SCAN+rVV10 as single points on VASP's structures and spins, with its own PAW files and its own energies of the elements. It then searched each for a lower electronic state, with the spin free and the atoms held. The structures, the band edges, any change in a larger supercell and any hydrogen-like estimate are taken from the first calculation, so those aren't checked.", "formation_energy_from_the_elements_in_mid_gap": {"VASP_eV": -0.25, "dft_eV": -0.32, "difference_as_percent": -24.5}, "search_by_charge": {"+1": "It found no state more than 0.05 eV lower."}}}, "HSE06": {"method": {"name": "HSE06 supercell at one k-point, with the atoms relaxed from where r²SCAN+rVV10 left them after a search in PBEsol, and corrected for its size, with r²SCAN+rVV10's changes of energy in a larger supercell of 100 atoms at four k-points", "program": "Our DFT code, after the semilocal runs in VASP 6.6.1, with our own scripts for the search, the relaxations and the size correction", "known_error": "As it's run here, 19 levels of single donors were 0.10 eV from measured ones on average, or 32% of their mean depth. It gave no value for 1 more, which may be the harder ones. For impurities of all sorts it missed our pass mark in Ge, since it lacked over a fifth of the levels and it often mistook the change from one guest to another: 30 levels were 24% of the gap off on average, and mostly too high. The tests of the method as it's run here weren't blind: the calculation, and our rules for which values count, were refined after results on those cases had been seen, though nothing was fitted to them. With an earlier build of VASP, no larger supercell and the atoms held, a blind test missed our pass mark on 20 donors, whose depths were 0.13 eV from measured ones on average (59% of the mean depth)."}, "values": {"host_band_gap_eV": 0.33, "stable_charges": [1, 0], "transition_levels": [{"charges": "+1/0", "rests_on": "a hydrogen-like model with r²SCAN's band mass", "above_valence_band_eV": 0.32, "below_conduction_band_eV": 0.01, "kind": "shallow donor"}]}}, "DD-RSH-CAM": {"method": {"name": "DD-RSH-CAM supercell at one k-point, with the atoms relaxed from where r²SCAN+rVV10 left them after a search in PBEsol, and corrected for its size, with r²SCAN+rVV10's changes of energy in a larger supercell of 100 atoms at four k-points", "program": "Our DFT code, after the semilocal runs in VASP 6.6.1, with our own scripts for the search, the relaxations and the size correction", "known_error": "As it's run here, 20 levels of single donors were 0.15 eV from measured ones on average, or 50% of their mean depth, and mostly too deep. For impurities of all sorts it missed our pass mark in Ge, since it lacked over a fifth of the levels and it often mistook the change from one guest to another: 30 levels were 23% of the gap off on average, and mostly too high. The tests of the method as it's run here weren't blind: the calculation, and our rules for which values count, were refined after results on those cases had been seen, though nothing was fitted to them. With an earlier build of VASP, no larger supercell and the atoms held, a blind test missed our pass mark on 17 donors, whose depths were 0.19 eV from measured ones on average (79% of the mean depth)."}, "values": {"host_band_gap_eV": 0.56, "stable_charges": [1, 0], "transition_levels": [{"charges": "+1/0", "rests_on": "a hydrogen-like model with r²SCAN's band mass", "above_valence_band_eV": 0.55, "below_conduction_band_eV": 0.01, "kind": "shallow donor"}]}}}, "agreement": "The functionals r²SCAN+rVV10, HSE06 and DD-RSH-CAM agree that this defect can turn positive (a donor level), and that it is stable at a charge of +1 and 0. A level counts here however deep it is, and needn't dope the crystal. The one level that can be compared is (+1/0): r²SCAN+rVV10, HSE06 and DD-RSH-CAM make it shallow by the same hydrogen-like model, and differ by 2% of the gap. These results aren't independent: the hybrids start from r²SCAN+rVV10's structures and spins, or from each other's, and try no other charge, and r²SCAN+rVV10 takes HSE06's band edges.", "formation_energy_from_the_elements_in_mid_gap": {"about": "The guest comes from its element at 0 K, and any atom that it replaces returns to its own, so no compound limits their chemical potentials. The Fermi level is in the middle of HSE06's gap, and each method has its own lowest charge there. The elements have r²SCAN's structures and magnetic orders in each method, but for weak moments and moves worth under 0.05 eV, and any change that r²SCAN found in a larger supercell is added in each. Unless it's noted otherwise, the r²SCAN and rev-vdW-DF2 values are VASP's, shifted by our DFT code's difference from it on single points in r²SCAN. The HSE06 value comes from the same code and supercells as its levels, with no dispersion forces. The rev-vdW-DF2 value comes from single points in VASP on r²SCAN's structures and spins, at each charge within 0.5 eV of the lowest in r²SCAN. HSE06's and rev-vdW-DF2's formation energies haven't been checked against measurements.", "r²SCAN+rVV10": {"program": "VASP, shifted towards our DFT code", "charge": 1, "energy_eV": -0.32}, "HSE06": {"program": "our DFT code", "charge": 1, "energy_eV": -0.36, "by_charge_with_fermi_level_at_valence_band_top_eV": {"+1": -0.53}}, "rev-vdW-DF2": {"program": "VASP, shifted towards our DFT code", "charge": 1, "energy_eV": -0.21}, "agreement": {"on_the_sign": "they agree", "spread_eV": 0.15, "spread_as_percent_of_the_mean_size": 51}}, "explaining_quantities": {"about": "These are for the first supercell, and the charges that came out stable, except those whose energy is only an estimate. Each functional relaxes from the last one's structure, and stops once it's predicted to gain under 8 meV more (16 in r²SCAN, after its first step), so distances may be a few hundredths of an Å off its own minimum, or still the last one's. One k-point can split bonds that should be equal, by as much as 6% for a soft centre in a narrow gap, and so a splitting of that size doesn't show a real distortion. A guest's move off its site may be false too. Orbitals are Kohn–Sham ones at the supercell's one k-point, which misses the band edges, and count from that functional's own valence-band top with no correction for the cell's charge, so they aren't transition levels. The nearest atoms needn't all be bonded.", "host_band_edges_on_r²SCAN+rVV10's_structure_with_the_mean_potentials_aligned": {"r²SCAN+rVV10": {"valence_band_top_eV": 0.0, "conduction_band_bottom_eV": 0.03}, "HSE06": {"valence_band_top_eV": -0.16, "conduction_band_bottom_eV": 0.11}}, "host_static_permittivity_in_r²SCAN_principal_values": [12.6, 22.2, 22.2], "r²SCAN+rVV10": {"moments_and_shares": "within VASP's atomic spheres", "nearest_atoms_of_the_replaced_atom_Å": {"Sn": [2.22, 2.22, 2.22, 2.22], "O": [2.68, 2.68, 2.68, 2.68]}, "by_charge": {"+1": {"no_atom_moved_in_this_functional": true, "nearest_atoms_Å": {"Sn": [2.35, 2.36, 2.36, 2.36], "O": [2.61, 2.62, 2.63, 2.63]}, "guest_off_its_site_Å": 0.01, "largest_move_of_a_host_atom_Å": 0.14, "the_cell's_moment_μB": 0, "highest_filled_orbital": {"eV": -0.29, "percent_on_the_guest": 1}, "lowest_empty_orbital": {"eV": 0.99, "percent_on_the_guest": 1}}}}, "HSE06": {"moments_and_shares": "Hirshfeld's and Voronoi's, in our DFT code", "nearest_atoms_of_the_replaced_atom_Å": {"Sn": [2.21, 2.21, 2.21, 2.21], "O": [2.68, 2.68, 2.68, 2.68]}, "by_charge": {"+1": {"nearest_atoms_Å": {"Sn": [2.36, 2.36, 2.36, 2.37], "O": [2.61, 2.62, 2.62, 2.62]}, "guest_off_its_site_Å": 0.01, "largest_move_of_a_host_atom_Å": 0.15, "the_cell's_moment_μB": 0, "highest_filled_orbital": {"eV": -0.33, "percent_on_the_guest": 1}, "lowest_empty_orbital": {"eV": 1.38, "percent_on_the_guest": 2}}}}, "DD-RSH-CAM": {"moments_and_shares": "Hirshfeld's and Voronoi's, in our DFT code", "nearest_atoms_of_the_replaced_atom_Å": {"Sn": [2.2, 2.2, 2.2, 2.2], "O": [2.68, 2.68, 2.68, 2.68]}, "by_charge": {"+1": {"nearest_atoms_Å": {"Sn": [2.34, 2.35, 2.35, 2.36], "O": [2.62, 2.62, 2.63, 2.63]}, "guest_off_its_site_Å": 0.01, "largest_move_of_a_host_atom_Å": 0.15, "the_cell's_moment_μB": 0, "highest_filled_orbital": {"eV": -0.32, "percent_on_the_guest": 1}, "lowest_empty_orbital": {"eV": 1.64, "percent_on_the_guest": 2}}}}}, "structure": {"host": {"relaxed_in": "r²SCAN+rVV10", "relaxed_by": "our DFT code", "origin_choice": 2, "cell": {"a": 3.795, "c": 4.767}, "sites": [["Sn", "2c", 0.25, 0.25, 0.2403], ["O", "2a", 0.75, 0.25, 0]], "starting_structure": "a measured one from the Crystallography Open Database"}, "defect_in_r²SCAN+rVV10": {"supercell_vectors_Å": [[7.589, -3.795, 4.767], [3.795, 7.589, -4.767], [-3.795, 7.589, 4.767]], "the_16_nearest_atoms_from_the_guest_by_charge_Å": {"+1": [["Sn", -2.02, 0.01, 1.2], ["Sn", 0.01, 2.03, -1.2], ["Sn", 0.0, -2.03, -1.2], ["Sn", 2.03, 0.0, 1.21], ["O", -1.85, -1.85, 0.0], ["O", 1.85, 1.85, 0.01], ["O", 1.86, -1.86, -0.01], ["O", -1.85, 1.87, 0.0], ["O", -3.82, 0.01, 0.03], ["O", 0.0, -3.83, -0.02], ["O", 0.01, 3.83, -0.02], ["O", 3.83, 0.0, 0.03], ["Sn", 1.87, 0.0, -3.6], ["Sn", -0.02, -1.89, 3.61], ["Sn", -1.88, 0.01, -3.63], ["Sn", 0.0, 1.9, 3.62]]}}}, "notes": {"on all the methods": ["Charges from +1 to −1 were calculated, in a supercell of 48 atoms whose images lie 9.7 Å apart. There, at one mean-value k-point, away from Γ, VASP relaxed 16 defect structures with PBEsol, and then, with r²SCAN+rVV10, the best at each charge that the defect held. A relaxation stops, often at its first step in the second functional, once it is predicted to gain under 4 meV more in the first or 8 meV in the second (16 after its first step), and that gain is counted. One that runs out of steps may have up to 50 meV left. The size correction (after Kumagai and Oba) uses a static permittivity of 13 to 22 by axis. That permittivity may not be converged. Of the structures in PBEsol, 4 began from random distortions, at a charge of +1. Where PBEsol left other forms near the best there, the lowest few were relaxed in r²SCAN+rVV10 too. Last, one in PBEsol began from the best structure of a nearby charge. That stage found no clearly lower state that is counted.", "At a charge of −1 the extra electrons spread widely from each of the search's usual starting structures that settled in PBEsol, whose conduction band lies too low. So four distorted starting structures were relaxed again at a k-point where that band lies 0.36 eV higher. The lowest structure that kept those electrons localised was relaxed in r²SCAN+rVV10 at the usual k-point, and kept them there too.", "With so narrow a gap in r²SCAN the bands are far from parabolic, so the band mass is rough, and so is a shallow level's depth.", "Only the nearest neighbours are listed, so longer bonds may be left out.", "Every value leaves out spin–orbit coupling.", "The host was relaxed with its symmetry kept. On a coarser k-mesh that both codes took, VASP's gap with the supercell's PAW files differs from our DFT code's in HSE06 by +0.017 eV (+6.2%), and in DD-RSH-CAM by +0.030 eV (+8.4%).", "DD-RSH-CAM's share of exact exchange comes from the electronic permittivity in r²SCAN, and wasn't made self-consistent. Fitted to the screening in the random-phase approximation on r²SCAN's bands, its inverse range is 1.30 Å⁻¹.", "The search can still miss a lower structure. In 91 settled defects of a random sample, twelve further random starting structures at each charge that they held lowered the least energy at some Fermi level by over 0.1 eV in 11, in r²SCAN's first supercell. The median of those falls was 0.4 eV (17% of the gap), and the largest 1.9 eV. Counting unstable charges too, 27 of 424 states fell by over 0.1 eV. This record's values include no such further random structures.", "To scale any error here, 0.1 eV is 37% of this crystal's gap in HSE06. The tests and other runs of ours that the methods' notes cite mostly used earlier builds of the programs."], "on r²SCAN+rVV10": ["Aligned by the mean electrostatic potential, HSE06's valence-band top lies 0.16 eV below r²SCAN+rVV10's, and its conduction-band bottom 0.08 eV above r²SCAN+rVV10's, whose gap is 0.03 eV with the supercell's settings. Since its bands meet or nearly do, r²SCAN+rVV10's edges needn't be the same states as HSE06's, so whatever rests on them is rough. Unless it is said below, a deep level stays put while those edges move, so its depth changes by that edge's shift.", "With r²SCAN+rVV10, VASP also relaxed the states that are stable or nearly so in a larger supercell, of 100 atoms whose images lie 12.3 Å apart, and corrected them likewise. That changed their energies by 0.00 eV at +1. In that cell they and the perfect crystal were last relaxed with four k-points in place of one, which by itself changed their energies by up to 0.01 eV. The results include those changes, while the structures are the first cell's. Any other charge takes the change of the nearest one that was repeated. Counting from the valence-band top, the first cell alone gave (+1/0) shallow, about 0.011 eV from the conduction-band bottom by a hydrogen-like model.", "The level (+1/0) is shallow: no deeper state of its electron was found by a search that began in PBEsol, and a hydrogen-like model with a calculated band mass of 0.28 free-electron masses binds it by roughly 0.011 eV.", "At a charge of +1, it has 4 Sn at 2.36 Å and 4 O at 2.62 Å, where O had 4 Sn at 2.22 Å and 4 O at 2.68 Å.", "These energies put the crystal 40 meV per atom above its competing phases of other formulas, so it is taken as level with them, which narrows the chemical potentials' range or fixes them.", "With the Fermi level at the valence-band top, the formation energy is 2.44 eV at a charge of −1. By these runs that charge is never stable, and in a larger cell the defect may not keep it.", "F₂ and O₂ are taken as no richer than at 1000 K and 1 bar, and all else is at 0 K.", "The chemical potentials rest on energies at 0 K in r²SCAN+rVV10, by our DFT code, of the elements, the host and any competing phases, each relaxed within its symmetry and searched for lower magnetic states in small cells. Those phases were picked from lists of known and predicted crystals by earlier calculations and learned potentials' estimates, so one may have been missed. Unmeasured cells that seem to be only the host with a little of the guest weren't counted."], "on HSE06": ["Our DFT code then relaxed the perfect cell and three of the defect's structures in HSE06, on the same lattice but without dispersion forces. The perfect cell's atoms moved by up to 0.02 Å, which gained 0.05 eV, and the defect's structures were given the same moves beforehand. The valence-band top and the gap of 0.33 eV are HSE06's by our DFT code for the crystal's own cell, whose atoms were relaxed likewise, but on a k-mesh and with its symmetry kept. That widened the gap by 0.06 eV.", "At each structure's end our DFT code searched for a lower electronic state, with the net spin free. The atoms were held in that search, so it can miss a state that is lower only once they have moved. For the states that count it found none more than 0.03 eV lower.", "With r²SCAN+rVV10, VASP also relaxed the states that are stable or nearly so in a larger supercell, of 100 atoms whose images lie 12.3 Å apart, and corrected them likewise. That changed their energies by 0.00 eV at +1. In that cell they and the perfect crystal were last relaxed with four k-points in place of one, which by itself changed their energies by up to 0.01 eV. HSE06 wasn't run in that cell, and its energies at those charges are given the same changes. Any other charge takes the change of the nearest one that was repeated.", "As the Fermi level rises through the gap, the defect's charge goes from +1 to 0. (+1/0) is shallow: no deeper state of its electron was found, and a hydrogen-like model with a calculated band mass of 0.28 free-electron masses binds it by roughly 0.011 eV. No negative state was found to be stable in the gap.", "Counting from the valence-band top, the study from r²SCAN+rVV10's energies, in HSE06's gap of 0.27 eV on r²SCAN's structure, has (+1/0) shallow, about 0.011 eV from the conduction-band bottom by a hydrogen-like model.", "At a charge of +1, it has 4 Sn at 2.36 Å and 4 O at 2.62 Å, where O had 4 Sn at 2.21 Å and 4 O at 2.68 Å.", "In HSE06 some of the charge is in a band at a charge of 0, so that state is left out.", "The defect's own relaxation in HSE06 gained 0.00 eV at +1 and 0.02 eV at −1.", "These further numbers aren't settled. A state at a charge of 0 isn't counted, since some of the charge is in a band. If it is counted, then by HSE06's own states, at +1, 0 and −1, (+1/0) lies 0.78 eV inside the conduction band. The energy of so spread an electron depends on the cell. At its one k-point, the perfect crystal's lowest empty level lies 1.14 eV above the conduction-band bottom, and the electron gains up to 0.16 eV by exchange with itself.", "A shallow level's depth isn't the hybrid's own, since the model takes the mass and permittivity that the study in r²SCAN used."], "on DD-RSH-CAM": ["Our DFT code then relaxed the perfect cell and three of the defect's structures in DD-RSH-CAM, on the same lattice but without dispersion forces. The perfect cell's atoms moved by up to 0.03 Å, which gained 0.26 eV, and the defect's structures were given the same moves beforehand. The valence-band top and the gap of 0.56 eV are DD-RSH-CAM's by our DFT code for the crystal's own cell, whose atoms were relaxed likewise, but on a k-mesh and with its symmetry kept. That widened the gap by 0.20 eV. DD-RSH-CAM's share of exact exchange falls from 100% at short range to 13% at long range, which is the inverse of the crystal's electronic permittivity, and is half way between at 0.4 Å.", "At each structure's end our DFT code searched for a lower electronic state, with the net spin free. The atoms were held in that search, so it can miss a state that is lower only once they have moved. For the states that count it found none more than 0.03 eV lower.", "With r²SCAN+rVV10, VASP also relaxed the states that are stable or nearly so in a larger supercell, of 100 atoms whose images lie 12.3 Å apart, and corrected them likewise. That changed their energies by 0.00 eV at +1. In that cell they and the perfect crystal were last relaxed with four k-points in place of one, which by itself changed their energies by up to 0.01 eV. DD-RSH-CAM wasn't run in that cell, and its energies at those charges are given the same changes. Any other charge takes the change of the nearest one that was repeated.", "As the Fermi level rises through the gap, the defect's charge goes from +1 to 0. (+1/0) is shallow: no deeper state of its electron was found, and a hydrogen-like model with a calculated band mass of 0.28 free-electron masses binds it by roughly 0.011 eV. No negative state was found to be stable in the gap.", "Counting from the valence-band top, the study from r²SCAN+rVV10's energies, in HSE06's gap of 0.3 eV, has (+1/0) shallow, about 0.011 eV from the conduction-band bottom by a hydrogen-like model.", "At a charge of +1, it has 4 Sn at 2.35 Å and 4 O at 2.62 Å, where O had 4 Sn at 2.20 Å and 4 O at 2.68 Å.", "In DD-RSH-CAM some of the charge is in a band at a charge of 0, so that state is left out.", "The defect's own relaxation in DD-RSH-CAM gained 0.01 eV at +1 and 0.03 eV at −1.", "These further numbers aren't settled. A state at a charge of 0 isn't counted, since some of the charge is in a band. If it is counted, then by DD-RSH-CAM's own states, at +1, 0 and −1, (+1/0) lies 0.69 eV inside the conduction band. The energy of so spread an electron depends on the cell. At its one k-point, the perfect crystal's lowest empty level lies 1.17 eV above the conduction-band bottom, and the electron gains up to 0.26 eV by exchange with itself.", "A shallow level's depth isn't the hybrid's own, since the model takes the mass and permittivity that the study in r²SCAN used. In our tests on oxides of Zn, Cd or main-group metals, DD-RSH-CAM's gap was usually wider than the measured one, in nine of them by 0.7 eV on average. So this gap may be too wide, and levels may lie nearer one edge or both than is given."]}, "run_times": ["HSE06 single point, with a search for lower states, in our DFT code (48 atoms): 269 s on 8 vCPUs (Intel Xeon).", "HSE06 relaxation, with a search for lower states, in our DFT code, 4 runs (48 atoms): 275 to 534 s each on 8 vCPUs (AMD EPYC, Intel Xeon).", "HSE06 band edges of the host in our DFT code (4 atoms): 5 s on 16 vCPUs (AMD EPYC).", "HSE06 relaxation of the host's own cell in our DFT code (4 atoms): 30 s on 8 vCPUs (Intel Xeon).", "HSE06 band edges of the host in our DFT code (4 atoms): 15 s on 8 vCPUs (AMD EPYC).", "DD-RSH-CAM single point, with a search for lower states, in our DFT code (48 atoms): 415 s on 8 vCPUs (Intel Xeon).", "DD-RSH-CAM relaxation, with a search for lower states, in our DFT code, 4 runs (48 atoms): 260 to 568 s each on 8 vCPUs (Intel Xeon).", "DD-RSH-CAM band edges of the host in our DFT code (4 atoms): 12 s on 16 vCPUs (AMD EPYC).", "DD-RSH-CAM relaxation of the host's own cell in our DFT code (4 atoms): 20 s on 8 vCPUs (AMD EPYC).", "DD-RSH-CAM band edges of the host in our DFT code (4 atoms): 45 s on 8 vCPUs (Intel Xeon).", "HSE06 single point of a reference in our DFT code, 2 runs (2 atoms): 5 to 10 s each on 8 vCPUs (AMD EPYC).", "r²SCAN+rVV10 single point, with a search for lower states, in our DFT code, 2 runs (48 atoms): 26 to 32 s each on 8 vCPUs (AMD EPYC).", "r²SCAN+rVV10 single point of a reference in our DFT code, 2 runs (2 atoms): 4 to 19 s each on 8 vCPUs (AMD EPYC, Intel Xeon)."]}